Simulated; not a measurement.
{"formula": "SrPtZn2", "space_group": "Cmcm", "property": "optical response and colour of a metal", "method": {"name": "r²SCAN", "program": "dft", "known_error": "In our tests on 21 metals, its reflectance near 633 nm missed the measured one by 4 percentage points in the median, but by 19 to 28 in copper, TiN and AuAl₂, and in an earlier test by 38 in VN."}, "notes": ["The spectrum is that of independent particles, without local fields or spin–orbit coupling. The free electrons' damping isn't calculated, but taken as 0.1 eV. The transitions between bands are smeared by 0.1 eV, and their lifetimes, which would smooth peaks and dips, are left out.", "A reflectance is a flat surface's at normal incidence, and the colour is that of its mirror reflection in daylight. They and ε are means over polarisations. The film is free-standing and has that mean ε, and the sunlight is AM1.5G. The sphere is far smaller than the wavelength, and a value for a range is a mean over photon energy.", "The lowest plasmon is taken as the first energy at which ε₁ rises through zero with an ε₂ under 2, or under 5 if that zero is sharp. The strongest peak of energy loss can lie far higher. Over 8 eV ε₁ often grazes zero, so the plasmon can be many eV wide, and another zero could have counted. Its energy hasn't been tested against measurement."], "caution": "The crystal's structure or ground state is in some doubt; see the notes after the results.", "structure": {"cell": {"a": 4.181, "b": 11.028, "c": 7.486}, "sites": [["Sr", "4c", 0, 0.0544, 0.25], ["Pt", "4c", 0, 0.7766, 0.25], ["Zn", "8f", 0, 0.3274, 0.0613]], "relaxed_in": "r²SCAN", "starting_structure": "a calculated one from the Open Quantum Materials Database"}, "values": {"unscreened_plasma_energy_of_free_electrons_eV": 4.51, "least_unscreened_plasma_energy_over_polarisations_eV": 3.01, "polarisation_of_plasmon_and_onset": "along c", "lowest_plasmon_eV": 10.5, "interband_onset_eV": null, "reflectance_percent": {"450 nm": 48, "550 nm": 60, "633 nm": 65, "650 nm": 65}, "permittivity_at_633_nm": {"ε1": -12, "ε2": 16}, "interband_ε2": {"0.5 eV": 55, "0.75 eV": 45, "1 eV": 29, "1.25 eV": 24, "1.5 eV": 21, "2 eV": 14, "3 eV": 7.4, "5 eV": 3.8}, "plasmonic_quality_−ε1/ε2_at_633_nm": 0.73, "colour_CIELAB": {"L*": 82, "a*": 0, "b*": 10, "C*": 10}, "sunlight_absorbed_by_an_opaque_piece_percent": 36, "daylight_through_a_10_nm_film_percent": 35, "width_of_hyperbolic_range_eV": 0.0, "absorption_of_a_small_sphere_in_water_um2_per_um3": {"400 to 700 nm": 25, "700 to 1350 nm": 5.6}, "mean_interband_ε2_from_800_to_2500_nm": 33}, "ground_state": {"method": "r²SCAN", "program": "dft", "energy_above_hull_meV_per_atom": 12, "magnetic_order": "none"}, "notes_on_the_results": {"notes": ["The free electrons' plasma energy is 4.51 eV (4.8 along a, 3.0 along b and 5.3 along c). The plasmon is given for light polarised along c, where the crystal conducts best. That polarisation's ε₁ first rises through zero at 6.35 eV, but with an ε₂ of 2.2 that is too damped to count as a plasmon. With such a loss a zero counts only if its width is under a fifth of its energy, and this one's width is 4.05 eV. The lowest zero that is sharp, or has little loss, is the plasmon at 10.50 eV.", "For light polarised along c, the ε₂ of the transitions between bands is already over 1 at 0.3 eV, the lowest energy that is looked at, so no onset is given. A clear window, in which it stays under 1 just above the plasmon, is looked for only where the plasmon lies under 5 eV.", "At 633 nm, by axis, ε is −18 + 28i along a, −3.8 + 8.2i along b and −14 + 13i along c. Depending on the polarisation, it reflects 73% along a, 51% along b and 72% along c, a contrast of 21 points by the unrounded values.", "The absorption of a small sphere of it in water has no strong, clear peak between 0.5 and 5 eV, but rises to 131 μm² per μm³ by 5 eV. The sphere's plasmon needs ε₁ near −3.5 and a small ε₂.", "From 2.72 eV to 4.92 eV, ε₁ is negative for one polarisation and positive for another, and that is the widest of several such stretches. But to count as hyperbolic it has to be larger in size than ε₂ in both, and no such range is 0.05 eV wide. Within that stretch it comes nearest at 3.08 eV, where ε is −5.7 + 7.7i along a, 1.6 + 6.5i along b and −3.5 + 8.4i along c.", "The remaining notes are on the crystal's structure and ground state.", "The crystal lies 12 meV per atom above another structure of this formula, one built by analogy with a form of CaPtZn₂, in space group Pnma."]}, "run_times": {"this_property": ["r²SCAN single point with independent-particle optics (8 atoms, 384 k-points, 124 bands, k·p interpolation between the k-points): 62 s on 4 vCPUs (AMD EPYC)."]}}